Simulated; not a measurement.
{"formula": "ScZrRu", "space_group": "C2/m", "property": "Mössbauer parameters", "of": {"nucleus": "99Ru"}, "method": {"name": "r²SCAN", "program": "dft", "known_error": "In our tests its isomer shifts missed 11 measured ones by 0.06 mm/s on average, of a range of 1.9."}, "notes": ["The parameters are for atoms at rest. Velocities are for the γ ray of 89.4 keV. The coupling is eQVzz, for the excited level's tabulated quadrupole moment Q of +231 mb (Stone, IAEA, INDC(NDS)-0833, 2021).", "The isomer shift is against Ru metal, from the density at the nucleus by a straight line that is fitted to the measured shifts of 11 sites. Four of those are complex ions, which we calculated in salts of our own choice. We haven't compared this nucleus's calculated couplings with measured ones."], "values": {"sites": {"Ru": {"isomer_shift_mm_per_s": 0.29, "quadrupole_coupling_mm_per_s": -1.19, "Vzz_1e21_V_per_m2": -15.4, "asymmetry": 0.64, "Vzz_axis": "towards a neighbouring Ru"}}}, "structure": {"cell": {"a": 5.978, "b": 9.216, "c": 5.18, "beta": 122.18}, "sites": [["Sc", "4i", 0.188, 0, 0.3603], ["Zr", "4g", 0, 0.3196, 0], ["Ru", "4h", 0, 0.2484, 0.5]], "relaxed_in": "r²SCAN", "starting_structure": "a calculated one from the Alexandria database"}, "ground_state": {"method": "r²SCAN", "program": "dft", "energy_above_hull_meV_per_atom": 92, "magnetic_order": "none"}, "notes_on_the_results": {"notes": ["By Löwdin's projections, Ru's d orbitals hold 7.55 electrons, and dxy + dx²−y² − (dxz + dyz)/2 − dz² is +0.03, with z along the axis of Vzz. These counts move charge from anions to cations, so they compare only between sites with like neighbours, and to about 0.03 electron. A positive imbalance makes Vzz more positive, but uneven p orbitals, which aren't counted, often outweigh it."]}, "run_times": {"this_property": ["r²SCAN single point with electric field gradients, 2 runs (6 atoms): 19 s (12×12×12 k-mesh) and 48 s (3,600 k-points) on 16 vCPUs (Intel Xeon).", "r²SCAN single point (6 atoms, 810 k-points): 58 s on 4 vCPUs (Intel Xeon).", "Together these used 22 vCPU-minutes."]}}